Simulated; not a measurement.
{"formula": "MgZrRuIr", "space_group": "F-43m", "property": "orbital make-up of the electronic states", "method": {"name": "r²SCAN, with Löwdin's projections of the states", "program": "our DFT code", "known_error": "In our tests on 61 crystals, our DFT code and VASP agreed within 0.05 eV on a centre and 1 point on a share nine times in ten, but another choice of orbitals often changes a share by 10 to 60% of itself, and typically moves a centre by 0.1 eV, or by 0.3 for an early metal's d and 0.7 for a metal's p."}, "notes": ["Our DFT code projects the states on free atoms' orbitals, made orthogonal by Löwdin's method, and our own script averages over energy, so counts and shares are approximate.", "A shell's centre is the mean energy of the middle 80% of its filled states, over all its element's atoms, and its marks are the means around their 10% and 90% points. Its count includes its share of the bonds, so a formally empty shell has one too.", "Energies are from the Fermi level, and states are counted down to −12 eV, or −17 for Zr 4d. A shell may have gaps between its marks, so its centre is a mean and needn't be a level. Weight in a distant band can pull a mark far out, and the centre too.", "Densities of states are of both spins, and are converged to about 5%, except beside narrow peaks and in dips. Those at the Fermi level are averaged over about 0.1 eV, so beside a steep edge they take in its tail.", "The rest of the states lies in shells that aren't named, such as most elements' outer s, or in no orbital, as between the atoms. Most metals' empty p shells aren't projected on, so their neighbours' counts and shares take in part of that weight.", "These states are calculated without spin–orbit coupling, which would split Ir 5d."], "values": {"filled_shells": {"Zr 4d": {"electrons_per_atom": 3.0, "centre_eV": -2.65, "lower_mark_eV": -4.4, "upper_mark_eV": -0.7}, "Ru 4d": {"electrons_per_atom": 7.7, "centre_eV": -1.72, "lower_mark_eV": -3.7, "upper_mark_eV": -0.6}, "Ir 5d": {"electrons_per_atom": 8.2, "centre_eV": -2.62, "lower_mark_eV": -4.0, "upper_mark_eV": -0.9}}, "states_at_the_fermi_level_per_eV_per_atom": 0.6, "mean_states_per_eV_per_atom_in_ranges_from_the_fermi_level": {"−1.5 to 0 eV": 1.22, "−0.3 to 0 eV": 0.69, "0 to 0.3 eV": 0.5, "0 to 1.5 eV": 0.24}, "shares_at_the_fermi_level_percent": {"Ru 4d": 28, "Zr 4d": 28, "Ir 5d": 15, "the rest": 30}, "states_at_the_fermi_level_per_eV_per_atom_of_its_element": {"Zr 4d": 0.66, "Ru 4d": 0.67, "Ir 5d": 0.35}}, "structure": {"cell": {"a": 6.366}, "sites": [["Mg", "4a", 0, 0, 0], ["Zr", "4b", 0.5, 0.5, 0.5], ["Ru", "4c", 0.25, 0.25, 0.25], ["Ir", "4d", 0.75, 0.75, 0.75]], "relaxed_in": "r²SCAN", "starting_structure": "a calculated one from the Alexandria database"}, "ground_state": {"method": "r²SCAN", "program": "our DFT code", "energy_above_hull_meV_per_atom": 23, "magnetic_order": "none"}, "notes_on_the_results": {"notes": ["Within 1.5 eV of the Fermi level the density of states, per eV and atom and averaged over about 0.1 eV, is highest (2.47) at −1.15 eV. It stays above half of that from −1.53 to −0.83 eV, which reaches beyond those 1.5 eV. Within 1.5 eV of the Fermi level it is lowest (0.036) at +0.95 eV."]}, "run_times": {"this_property": ["Our DFT code, r²SCAN single point with density of states (4 atoms, 10×10×10 k-mesh, 18×18×18 k-mesh for the density of states): 23 s on 4 vCPUs (AMD EPYC)."]}}